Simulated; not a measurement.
{"material": "amorphous Al₂O₃ on GaP", "family": "amorphous insulators on silicon, germanium and other cubic channels", "design": {"channel": "GaP", "host": "Al", "guest": null, "share": 0.5, "nitrogen": 0}, "what": "one periodic stack of amorphous Al₂O₃ and GaP(001), with two interfaces", "formula": "Al58Ga48O99P40", "method": "A stack is periodic, with two abrupt interfaces on GaP(001), and has no native oxide, interlayer, hydrogen or fixed charge. Both of the channel's faces end in Ga. The insulator has just enough extra anions to take the electrons of the faces' cut bonds. The insulator was melted and quenched between the faces by the learned potential PET-MAD, with every mass set to 25 u, under restraints that keep the channel whole, its back bonds free of anions, the anions apart and the film unpolarised. Then r²SCAN relaxed it for up to about eight steps at one k-point, with the channel's inner planes held, and lined up the two sides by the potentials at their atoms. The insulator's edges are medians over 6 cells of the glass alone, which PET-MAD quenched and r²SCAN relaxed. They are from PBE0 with 1/ε∞ of exact exchange, in one snapshot of PET-MAD's zero-point and 300 K vibrations. The channel's edges are HSE06's at r²SCAN's lattice, with the valence edge raised as spin–orbit coupling raises r²SCAN's. The code is our DFT code, but for the channel's lattice and spin–orbit shift and the glass's ε∞, which are VASP's.", "check_against_measurements": {"summary": "This method failed its check, against internal photoemission from one group on 12 channels and photoemission from seven groups on silicon. Between channels, a change in the insulator's conduction edge over the channel's valence edge was 0.68 eV off (root mean square), where 0.5 was allowed and predicting no change gives 0.70. A change of insulator was 0.69 eV off for electrons, against 0.64, and 0.87 for holes, against 0.92. Without silica, both were about twice as far off as predicting no change. Against internal photoemission, the conduction edges of insulators other than silica lay 0.5 eV too low on silicon, on average, and 0.5 eV too high on germanium. Barriers for holes were 0.7 eV too high on average, and Al₂O₃'s and HfO₂'s on silicon 0.9 to 2.3 eV too high. Nine of the alloy channels weren't compared, SiGe among them. The channel's gap, which the barrier for electrons subtracts, is unchecked, as are the density, the permittivity and the bonds.", "properties": {}}, "caveats": ["The potential feels no long-range field, and it sets where the ions near the interface end up, and so the interface's dipole. Melting eight pairs again in r²SCAN moved their mean barriers by up to 0.7 eV, and the standard errors leave that out.", "A stack has a gap if r²SCAN gives it over 0.3 eV at its one k-point. The others are averaged in, and the mean is unsound if they are the majority.", "By our own rule, a cell is partly crystallised if its cations' strongest Bragg peak is over half a perfect crystal's. Glassy ones have 0.15 to 0.4 of it, and some lie between.", "The hybrid's gaps of these glasses can miss those of real films by about 2 eV either way. Silica's is 9.9 eV against a measured 8.9 (Afanas'ev and Stesmans, 2000)."], "against_photoemission": "In this design's mean, the insulator's conduction edge over the channel's valence edge is within 0.1 eV of one group's measured value, and the barrier for holes is 1.12 eV above what follows from that group's gap of the insulator.", "this_stack": {"electron_barrier_ev": 1.818, "hole_barrier_ev": 3.195, "r2scan_gap_at_one_k_point_ev": 2.42}, "mean_of_all_stacks": {"electron_barrier_ev": 1.898, "hole_barrier_ev": 3.115, "percent_with_a_gap": 100.0}, "partly_crystallised": false, "strongest_bragg_peak_of_the_cations": 0.336, "mean_atom_of_the_channel_faces": {"bonds_to_insulator_anions": 2.125, "bonds_to_insulator_cations": 0.375, "bonds_along_the_face": 0.0, "share_with_under_four_bonds": 0.0}, "largest_force_left_ev_angstrom": 0.073, "quench_ps": 14.1, "structure_from_learned_potential": {"lattice_angstrom": [[10.9, 0.0, 0.0], [0.0, 10.9, 0.0], [0.0, 0.0, 30.898]], "sites_fractional": [["Ga", 0.9923, 0.9962, 0.4421], ["Ga", 0.2809, 0.2667, 0.4436], ["Ga", 0.0244, 0.5392, 0.4402], ["Ga", 0.2633, 0.7543, 0.4314], ["Ga", 0.4842, 0.983, 0.4438], ["Ga", 0.7335, 0.2005, 0.441], ["Ga", 0.4998, 0.4835, 0.4384], ["Ga", 0.7684, 0.7754, 0.4329], ["P", 0.1276, 0.3769, 0.403], ["P", 0.376, 0.1245, 0.3983], ["P", 0.1252, 0.8826, 0.3963], ["P", 0.383, 0.613, 0.3939], ["P", 0.6401, 0.3672, 0.4003], ["P", 0.8785, 0.1196, 0.3949], ["P", 0.6231, 0.8811, 0.395], ["P", 0.8794, 0.6285, 0.3958], ["Ga", 0.0026, 0.2535, 0.3543], ["Ga", 0.2508, 0.0048, 0.3529], ["Ga", 0.0043, 0.756, 0.3518], ["Ga", 0.2497, 0.4951, 0.3528], ["Ga", 0.5032, 0.2505, 0.3543], ["Ga", 0.75, 0.9997, 0.3511], ["Ga", 0.5022, 0.7495, 0.353], ["Ga", 0.7512, 0.4984, 0.3531], ["P", 0.125, 0.125, 0.3087], ["P", 0.375, 0.375, 0.3087], ["P", 0.125, 0.625, 0.3087], ["P", 0.375, 0.875, 0.3087], ["P", 0.625, 0.125, 0.3087], ["P", 0.875, 0.375, 0.3087], ["P", 0.625, 0.625, 0.3087], ["P", 0.875, 0.875, 0.3087], ["Ga", 0.0, 0.0, 0.2646], ["Ga", 0.25, 0.25, 0.2646], ["Ga", 0.0, 0.5, 0.2646], ["Ga", 0.25, 0.75, 0.2646], ["Ga", 0.5, 0.0, 0.2646], ["Ga", 0.75, 0.25, 0.2646], ["Ga", 0.5, 0.5, 0.2646], ["Ga", 0.75, 0.75, 0.2646], ["P", 0.125, 0.375, 0.2205], ["P", 0.375, 0.125, 0.2205], ["P", 0.125, 0.875, 0.2205], ["P", 0.375, 0.625, 0.2205], ["P", 0.625, 0.375, 0.2205], ["P", 0.875, 0.125, 0.2205], ["P", 0.625, 0.875, 0.2205], ["P", 0.875, 0.625, 0.2205], ["Ga", 0.0, 0.25, 0.1764], ["Ga", 0.25, 0.0, 0.1764], ["Ga", 0.0, 0.75, 0.1764], ["Ga", 0.25, 0.5, 0.1764], ["Ga", 0.5, 0.25, 0.1764], ["Ga", 0.75, 0.0, 0.1764], ["Ga", 0.5, 0.75, 0.1764], ["Ga", 0.75, 0.5, 0.1764], ["P", 0.125, 0.125, 0.1323], ["P", 0.375, 0.375, 0.1323], ["P", 0.125, 0.625, 0.1323], ["P", 0.375, 0.875, 0.1323], ["P", 0.625, 0.125, 0.1323], ["P", 0.875, 0.375, 0.1323], ["P", 0.625, 0.625, 0.1323], ["P", 0.875, 0.875, 0.1323], ["Ga", 0.9993, 0.9995, 0.0869], ["Ga", 0.2567, 0.2458, 0.0901], ["Ga", 0.0029, 0.4983, 0.0889], ["Ga", 0.2509, 0.7516, 0.0889], ["Ga", 0.5075, 0.9966, 0.0875], ["Ga", 0.7513, 0.2555, 0.0868], ["Ga", 0.5023, 0.5, 0.0864], ["Ga", 0.7472, 0.7566, 0.0876], ["P", 0.1353, 0.3727, 0.048], ["P", 0.3914, 0.1328, 0.0448], ["P", 0.1233, 0.867, 0.0427], ["P", 0.3826, 0.6398, 0.0449], ["P", 0.6317, 0.379, 0.0393], ["P", 0.8879, 0.1409, 0.0435], ["P", 0.639, 0.8913, 0.0402], ["P", 0.8789, 0.6292, 0.0465], ["Ga", 0.0362, 0.2437, 0.9985], ["Ga", 0.2501, 0.0106, 0.0114], ["Ga", 0.9738, 0.76, 0.9971], ["Ga", 0.2698, 0.4918, 0.0086], ["Ga", 0.5219, 0.241, 0.9937], ["Ga", 0.7683, 0.0382, 0.9931], ["Ga", 0.5291, 0.7449, 0.0008], ["Ga", 0.7474, 0.5284, 0.9996], ["O", 0.0847, 0.9982, 0.9081], ["Al", 0.3774, 0.4816, 0.623], ["O", 0.5487, 0.7369, 0.5519], ["O", 0.1303, 0.9919, 0.8177], ["Al", 0.0915, 0.09, 0.8581], ["Al", 0.6948, 0.6745, 0.7402], ["O", 0.7543, 0.5417, 0.5476], ["O", 0.3094, 0.7728, 0.5952], ["O", 0.8381, 0.4814, 0.9514], ["Al", 0.1086, 0.5143, 0.6593], ["O", 0.5683, 0.7718, 0.7555], ["Al", 0.418, 0.7052, 0.7706], ["O", 0.7089, 0.0195, 0.649], ["O", 0.7923, 0.7525, 0.7003], ["O", 0.3092, 0.6499, 0.7355], ["Al", 0.1482, 0.5846, 0.5132], ["O", 0.4992, 0.2743, 0.9342], ["Al", 0.2142, 0.5816, 0.9151], ["Al", 0.3782, 0.1087, 0.5289], ["Al", 0.0337, 0.528, 0.8363], ["O", 0.8767, 0.8842, 0.4628], ["Al", 0.6986, 0.2891, 0.7437], ["O", 0.9724, 0.4552, 0.7879], ["O", 0.5205, 0.1934, 0.8599], ["Al", 0.5505, 0.977, 0.6444], ["O", 0.342, 0.1247, 0.7964], ["Al", 0.8703, 0.6913, 0.655], ["O", 0.0908, 0.2505, 0.714], ["O", 0.8669, 0.1053, 0.9417], ["O", 0.3089, 0.9677, 0.9557], ["Al", 0.8137, 0.4904, 0.8018], ["Al", 0.9092, 0.7682, 0.7968], ["Al", 0.6092, 0.6404, 0.659], ["O", 0.0828, 0.6249, 0.5624], ["O", 0.3614, 0.3423, 0.8202], ["O", 0.8665, 0.8375, 0.6318], ["Al", 0.738, 0.9072, 0.8627], ["Al", 0.8953, 0.2372, 0.9091], ["O", 0.088, 0.501, 0.7156], ["O", 0.3724, 0.8515, 0.7944], ["O", 0.389, 0.9388, 0.8755], ["O", 0.6665, 0.2449, 0.6868], ["O", 0.6029, 0.1147, 0.465], ["O", 0.7347, 0.9663, 0.7317], ["Al", 0.2177, 0.5325, 0.7524], ["Al", 0.0047, 0.4917, 0.9431], ["O", 0.9617, 0.0851, 0.7591], ["O", 0.6604, 0.3431, 0.6092], ["O", 0.2138, 0.9716, 0.7364], ["Al", 0.3632, 0.1988, 0.848], ["O", 0.4222, 0.3901, 0.5751], ["Al", 0.9512, 0.1659, 0.7025], ["O", 0.401, 0.4324, 0.9799], ["O", 0.249, 0.0487, 0.559], ["O", 0.6999, 0.4149, 0.7777], ["O", 0.3954, 0.3732, 0.468], ["O", 0.1245, 0.3578, 0.6418], ["O", 0.1895, 0.5319, 0.8107], ["Al", 0.3409, 0.4987, 0.8344], ["Al", 0.2671, 0.9769, 0.7916], ["O", 0.6811, 0.955, 0.527], ["O", 0.7542, 0.5917, 0.6343], ["Al", 0.9241, 0.5766, 0.5482], ["O", 0.8652, 0.8682, 0.8949], ["Al", 0.9965, 0.3016, 0.6106], ["Al", 0.9078, 0.7105, 0.8946], ["O", 0.1565, 0.5273, 0.9659], ["Al", 0.1627, 0.696, 0.6052], ["O", 0.1472, 0.6548, 0.4617], ["O", 0.0279, 0.207, 0.5634], ["O", 0.2513, 0.7313, 0.913], ["O", 0.6327, 0.1183, 0.9665], ["Al", 0.2528, 0.9291, 0.5991], ["O", 0.9106, 0.9713, 0.5479], ["O", 0.2407, 0.5671, 0.6323], ["Al", 0.0485, 0.9576, 0.7384], ["O", 0.5156, 0.1852, 0.5447], ["O", 0.9998, 0.3204, 0.946], ["Al", 0.5225, 0.2704, 0.5936], ["Al", 0.3229, 0.0215, 0.6983], ["Al", 0.138, 0.1341, 0.5283], ["O", 0.6511, 0.6497, 0.9754], ["Al", 0.4095, 0.4468, 0.5202], ["O", 0.444, 0.9813, 0.506], ["O", 0.2804, 0.9938, 0.6474], ["O", 0.9981, 0.513, 0.4997], ["O", 0.7428, 0.2997, 0.9031], ["Al", 0.8199, 0.0331, 0.7753], ["O", 0.6146, 0.5735, 0.7084], ["O", 0.717, 0.7346, 0.4883], ["O", 0.4812, 0.9338, 0.5921], ["O", 0.2658, 0.2002, 0.5007], ["O", 0.7988, 0.6495, 0.7834], ["O", 0.8959, 0.9032, 0.9801], ["O", 0.972, 0.1893, 0.8633], ["Al", 0.3562, 0.8458, 0.92], ["Al", 0.758, 0.4646, 0.5983], ["O", 0.5406, 0.5262, 0.4974], ["O", 0.9762, 0.6887, 0.842], ["O", 0.762, 0.6473, 0.8966], ["O", 0.5845, 0.5135, 0.9076], ["Al", 0.6607, 0.1225, 0.5229], ["O", 0.5671, 0.9838, 0.8017], ["O", 0.1052, 0.8537, 0.5981], ["O", 0.1581, 0.1343, 0.9797], ["Al", 0.6232, 0.1205, 0.8256], ["O", 0.0011, 0.8168, 0.7559], ["Al", 0.7344, 0.1842, 0.6353], ["O", 0.4897, 0.7724, 0.9417], ["Al", 0.2126, 0.0752, 0.9298], ["O", 0.3864, 0.361, 0.661], ["Al", 0.2355, 0.3025, 0.6899], ["O", 0.9845, 0.677, 0.944], ["O", 0.4916, 0.5946, 0.622], ["O", 0.8197, 0.9048, 0.8124], ["O", 0.4843, 0.9815, 0.7023], ["O", 0.0357, 0.0885, 0.4893], ["O", 0.8876, 0.7437, 0.5498], ["O", 0.7974, 0.1928, 0.4979], ["O", 0.3352, 0.4875, 0.8928], ["O", 0.5672, 0.7982, 0.6484], ["O", 0.8672, 0.2944, 0.7273], ["O", 0.7269, 0.1631, 0.7859], ["Al", 0.9509, 0.8595, 0.5853], ["Al", 0.4839, 0.8772, 0.8371], ["Al", 0.4687, 0.7544, 0.6037], ["Al", 0.5385, 0.8956, 0.5401], ["O", 0.4375, 0.6103, 0.8151], ["O", 0.2891, 0.5401, 0.5272], ["Al", 0.9406, 0.9687, 0.9303], ["O", 0.0792, 0.5145, 0.8908], ["O", 0.8581, 0.4717, 0.8562], ["O", 0.9608, 0.0008, 0.6881], ["Al", 0.8133, 0.9221, 0.6799], ["Al", 0.4982, 0.2443, 0.687], ["Al", 0.6243, 0.1839, 0.9104], ["Al", 0.8915, 0.1318, 0.5408], ["Al", 0.373, 0.2702, 0.7662], ["O", 0.3384, 0.1812, 0.7064], ["O", 0.8996, 0.2155, 0.6456], ["Al", 0.4557, 0.4306, 0.9272], ["O", 0.2772, 0.3829, 0.7403], ["O", 0.2385, 0.1605, 0.882], ["O", 0.7555, 0.1538, 0.5744], ["Al", 0.8143, 0.8597, 0.5158], ["O", 0.6087, 0.8075, 0.8668], ["O", 0.5117, 0.1554, 0.6346], ["O", 0.3953, 0.8368, 0.4483], ["Al", 0.0023, 0.3734, 0.7402], ["Al", 0.7503, 0.473, 0.9003], ["O", 0.522, 0.2669, 0.7452], ["Al", 0.5809, 0.9317, 0.746], ["O", 0.9186, 0.437, 0.591], ["Al", 0.6124, 0.6826, 0.915], ["Al", 0.6407, 0.6316, 0.5218], ["O", 0.0213, 0.6417, 0.6444], ["O", 0.6953, 0.0599, 0.8738]]}, "structure_after_r2scan": {"lattice_angstrom": [[10.9, 0.0, 0.0], [0.0, 10.9, 0.0], [0.0, 0.0, 30.898]], "sites_fractional": [["Ga", 0.9791, 0.9925, 0.4435], ["Ga", 0.2695, 0.2608, 0.4441], ["Ga", 0.0159, 0.5358, 0.4395], ["Ga", 0.2581, 0.7491, 0.4322], ["Ga", 0.4764, 0.9804, 0.4436], ["Ga", 0.7212, 0.1974, 0.4416], ["Ga", 0.4883, 0.4774, 0.4387], ["Ga", 0.7594, 0.7703, 0.4326], ["P", 0.1212, 0.3741, 0.4029], ["P", 0.369, 0.1222, 0.3983], ["P", 0.1196, 0.8817, 0.3983], ["P", 0.3772, 0.6092, 0.3937], ["P", 0.6332, 0.3652, 0.4008], ["P", 0.8709, 0.1188, 0.3957], ["P", 0.618, 0.8799, 0.3945], ["P", 0.8735, 0.6267, 0.395], ["Ga", 0.9985, 0.25, 0.3544], ["Ga", 0.2465, 0.0008, 0.353], ["Ga", 0.0018, 0.7541, 0.3523], ["Ga", 0.2455, 0.4912, 0.3526], ["Ga", 0.499, 0.2477, 0.3544], ["Ga", 0.7475, 0.9968, 0.3512], ["Ga", 0.4987, 0.7465, 0.3529], ["Ga", 0.7474, 0.4951, 0.353], ["P", 0.125, 0.125, 0.3087], ["P", 0.375, 0.375, 0.3087], ["P", 0.125, 0.625, 0.3087], ["P", 0.375, 0.875, 0.3087], ["P", 0.625, 0.125, 0.3087], ["P", 0.875, 0.375, 0.3087], ["P", 0.625, 0.625, 0.3087], ["P", 0.875, 0.875, 0.3087], ["Ga", 0.0, 0.0, 0.2646], ["Ga", 0.25, 0.25, 0.2646], ["Ga", 0.0, 0.5, 0.2646], ["Ga", 0.25, 0.75, 0.2646], ["Ga", 0.5, 0.0, 0.2646], ["Ga", 0.75, 0.25, 0.2646], ["Ga", 0.5, 0.5, 0.2646], ["Ga", 0.75, 0.75, 0.2646], ["P", 0.125, 0.375, 0.2205], ["P", 0.375, 0.125, 0.2205], ["P", 0.125, 0.875, 0.2205], ["P", 0.375, 0.625, 0.2205], ["P", 0.625, 0.375, 0.2205], ["P", 0.875, 0.125, 0.2205], ["P", 0.625, 0.875, 0.2205], ["P", 0.875, 0.625, 0.2205], ["Ga", 0.0, 0.25, 0.1764], ["Ga", 0.25, 0.0, 0.1764], ["Ga", 0.0, 0.75, 0.1764], ["Ga", 0.25, 0.5, 0.1764], ["Ga", 0.5, 0.25, 0.1764], ["Ga", 0.75, 0.0, 0.1764], ["Ga", 0.5, 0.75, 0.1764], ["Ga", 0.75, 0.5, 0.1764], ["P", 0.125, 0.125, 0.1323], ["P", 0.375, 0.375, 0.1323], ["P", 0.125, 0.625, 0.1323], ["P", 0.375, 0.875, 0.1323], ["P", 0.625, 0.125, 0.1323], ["P", 0.875, 0.375, 0.1323], ["P", 0.625, 0.625, 0.1323], ["P", 0.875, 0.875, 0.1323], ["Ga", 0.997, 0.0, 0.0871], ["Ga", 0.2538, 0.2474, 0.0899], ["Ga", 0.0007, 0.4991, 0.089], ["Ga", 0.248, 0.7532, 0.0891], ["Ga", 0.5048, 0.9977, 0.0876], ["Ga", 0.7492, 0.2559, 0.0868], ["Ga", 0.4992, 0.5004, 0.0864], ["Ga", 0.7455, 0.7568, 0.0873], ["P", 0.1277, 0.3701, 0.0477], ["P", 0.3846, 0.1304, 0.0446], ["P", 0.1159, 0.8642, 0.0429], ["P", 0.3753, 0.6371, 0.0451], ["P", 0.6242, 0.3755, 0.0393], ["P", 0.8811, 0.1374, 0.0434], ["P", 0.6324, 0.8882, 0.0399], ["P", 0.873, 0.6252, 0.046], ["Ga", 0.0269, 0.2397, 0.9982], ["Ga", 0.2419, 0.0079, 0.0115], ["Ga", 0.9658, 0.7562, 0.9964], ["Ga", 0.2589, 0.4918, 0.008], ["Ga", 0.5137, 0.2354, 0.9936], ["Ga", 0.7573, 0.0339, 0.9938], ["Ga", 0.5193, 0.7411, 0.0009], ["Ga", 0.7371, 0.5252, 0.9995], ["O", 0.0686, 0.9914, 0.909], ["Al", 0.3564, 0.4722, 0.6226], ["O", 0.5315, 0.7293, 0.5509], ["O", 0.1096, 0.9813, 0.8189], ["Al", 0.0733, 0.0815, 0.8587], ["Al", 0.6701, 0.6622, 0.7399], ["O", 0.7378, 0.5327, 0.5469], ["O", 0.289, 0.7626, 0.5933], ["O", 0.8242, 0.4761, 0.9508], ["Al", 0.0862, 0.5049, 0.659], ["O", 0.5451, 0.7616, 0.7555], ["Al", 0.394, 0.6957, 0.77], ["O", 0.6858, 0.0103, 0.6485], ["O", 0.7658, 0.7409, 0.6996], ["O", 0.2844, 0.6411, 0.7351], ["Al", 0.1321, 0.5787, 0.5133], ["O", 0.4848, 0.2695, 0.9346], ["Al", 0.1985, 0.5732, 0.9145], ["Al", 0.361, 0.0991, 0.5295], ["Al", 0.0127, 0.5192, 0.836], ["O", 0.8654, 0.878, 0.4634], ["Al", 0.6757, 0.2794, 0.7431], ["O", 0.9511, 0.4456, 0.7875], ["O", 0.5008, 0.1854, 0.8599], ["Al", 0.527, 0.9681, 0.6437], ["O", 0.3206, 0.1143, 0.7959], ["Al", 0.8468, 0.6808, 0.6547], ["O", 0.0689, 0.2393, 0.714], ["O", 0.851, 0.0995, 0.9422], ["O", 0.2951, 0.9605, 0.9558], ["Al", 0.7925, 0.4804, 0.8014], ["Al", 0.887, 0.7582, 0.7959], ["Al", 0.5866, 0.6318, 0.6584], ["O", 0.065, 0.617, 0.5624], ["O", 0.3405, 0.3318, 0.8192], ["O", 0.8437, 0.8272, 0.6318], ["Al", 0.7191, 0.899, 0.8627], ["Al", 0.8791, 0.2315, 0.9097], ["O", 0.0654, 0.4894, 0.7152], ["O", 0.3496, 0.8417, 0.7944], ["O", 0.3717, 0.9296, 0.8755], ["O", 0.6449, 0.2353, 0.686], ["O", 0.5902, 0.11, 0.465], ["O", 0.7129, 0.9555, 0.7314], ["Al", 0.1951, 0.5221, 0.7518], ["Al", 0.9899, 0.4862, 0.9431], ["O", 0.9395, 0.0729, 0.7586], ["O", 0.6421, 0.3321, 0.6081], ["O", 0.1902, 0.9622, 0.7362], ["Al", 0.3439, 0.1898, 0.8473], ["O", 0.4038, 0.3803, 0.5749], ["Al", 0.9288, 0.1556, 0.7024], ["O", 0.3905, 0.4369, 0.979], ["O", 0.2307, 0.0403, 0.5595], ["O", 0.6789, 0.4068, 0.7765], ["O", 0.3842, 0.3659, 0.4678], ["O", 0.1045, 0.3479, 0.6421], ["O", 0.1683, 0.5205, 0.8102], ["Al", 0.32, 0.4878, 0.8335], ["Al", 0.2438, 0.9667, 0.7915], ["O", 0.6633, 0.9465, 0.5256], ["O", 0.7313, 0.5809, 0.6339], ["Al", 0.9069, 0.5685, 0.5477], ["O", 0.8471, 0.8632, 0.8951], ["Al", 0.9761, 0.2929, 0.6111], ["Al", 0.8919, 0.7058, 0.8942], ["O", 0.1413, 0.5216, 0.9657], ["Al", 0.143, 0.687, 0.6056], ["O", 0.1379, 0.6508, 0.462], ["O", 0.011, 0.1995, 0.5647], ["O", 0.2391, 0.7221, 0.9131], ["O", 0.6201, 0.1139, 0.9669], ["Al", 0.2329, 0.9184, 0.5988], ["O", 0.8921, 0.9615, 0.5485], ["O", 0.2194, 0.558, 0.6326], ["Al", 0.0251, 0.9462, 0.7368], ["O", 0.4993, 0.1745, 0.5448], ["O", 0.9853, 0.3148, 0.946], ["Al", 0.5031, 0.2607, 0.5934], ["Al", 0.3018, 0.0108, 0.6985], ["Al", 0.122, 0.1301, 0.5296], ["O", 0.6405, 0.6462, 0.9756], ["Al", 0.3942, 0.4392, 0.5202], ["O", 0.4245, 0.9736, 0.505], ["O", 0.2654, 0.9776, 0.6475], ["O", 0.983, 0.5089, 0.4987], ["O", 0.7267, 0.2936, 0.9038], ["Al", 0.7974, 0.0227, 0.7749], ["O", 0.588, 0.5642, 0.7077], ["O", 0.7042, 0.7263, 0.4874], ["O", 0.4616, 0.9248, 0.5906], ["O", 0.2499, 0.193, 0.5012], ["O", 0.7766, 0.6396, 0.7827], ["O", 0.8854, 0.8987, 0.9807], ["O", 0.9547, 0.1817, 0.864], ["Al", 0.342, 0.8382, 0.9204], ["Al", 0.7387, 0.4549, 0.5975], ["O", 0.5243, 0.5202, 0.4976], ["O", 0.9567, 0.681, 0.841], ["O", 0.7467, 0.642, 0.8965], ["O", 0.5691, 0.5083, 0.9073], ["Al", 0.6462, 0.1153, 0.5232], ["O", 0.5461, 0.9732, 0.8015], ["O", 0.0849, 0.8444, 0.5996], ["O", 0.1494, 0.1307, 0.9798], ["Al", 0.6014, 0.1102, 0.8255], ["O", 0.978, 0.8059, 0.7546], ["Al", 0.7156, 0.1743, 0.6346], ["O", 0.4766, 0.7672, 0.9423], ["Al", 0.1981, 0.0675, 0.9299], ["O", 0.3644, 0.3513, 0.6605], ["Al", 0.2131, 0.2927, 0.6896], ["O", 0.9697, 0.6726, 0.9432], ["O", 0.4697, 0.5861, 0.6208], ["O", 0.7984, 0.8947, 0.8121], ["O", 0.4635, 0.9727, 0.7026], ["O", 0.0151, 0.0843, 0.492], ["O", 0.8689, 0.7347, 0.5502], ["O", 0.7821, 0.1876, 0.4984], ["O", 0.3177, 0.4777, 0.8918], ["O", 0.544, 0.7894, 0.6477], ["O", 0.8454, 0.2837, 0.7273], ["O", 0.7038, 0.1527, 0.7854], ["Al", 0.9309, 0.85, 0.586], ["Al", 0.4634, 0.8665, 0.8366], ["Al", 0.4487, 0.746, 0.6022], ["Al", 0.5203, 0.8877, 0.5388], ["O", 0.415, 0.6003, 0.8141], ["O", 0.2709, 0.5281, 0.5273], ["Al", 0.9238, 0.9629, 0.9303], ["O", 0.062, 0.5078, 0.8904], ["O", 0.8393, 0.4638, 0.8557], ["O", 0.9377, 0.9908, 0.6872], ["Al", 0.7892, 0.9121, 0.6793], ["Al", 0.4764, 0.2346, 0.6863], ["Al", 0.6081, 0.1776, 0.9102], ["Al", 0.8779, 0.1223, 0.5399], ["Al", 0.3505, 0.2595, 0.7653], ["O", 0.3158, 0.1708, 0.7058], ["O", 0.8794, 0.2068, 0.6458], ["Al", 0.4403, 0.4252, 0.9264], ["O", 0.255, 0.3729, 0.7398], ["O", 0.2206, 0.1523, 0.8818], ["O", 0.7404, 0.1431, 0.5742], ["Al", 0.7981, 0.8514, 0.5158], ["O", 0.5898, 0.7988, 0.8663], ["O", 0.4886, 0.1459, 0.6342], ["O", 0.3971, 0.8278, 0.4455], ["Al", 0.9807, 0.3619, 0.7401], ["Al", 0.7339, 0.4676, 0.9002], ["O", 0.4994, 0.2579, 0.7443], ["Al", 0.5594, 0.9213, 0.7459], ["O", 0.9001, 0.4282, 0.5911], ["Al", 0.5972, 0.6766, 0.9149], ["Al", 0.6259, 0.6253, 0.5212], ["O", 0.9985, 0.6321, 0.6444], ["O", 0.6758, 0.0519, 0.8736]]}, "definitions": "The barrier for holes is the channel's valence edge less the insulator's, and that for electrons is the insulator's conduction edge less the channel's. By our own rule, the glass's valence edge passes over one filled level for every 20 anions, which in oxides usually puts it 0.2 to 0.7 eV under the highest, and with nitrogen can put it further. Its conduction edge passes over up to as many empty levels that are spread over fewer than ten atoms.", "run_times": ["r²SCAN and HSE06 on the channel's crystal in our DFT code (8 atoms): 15 s on 16 vCPUs (AMD EPYC).", "melt, quench and vibrations of the glass with PET-MAD, 6 runs (125 atoms): 1,840 to 2,189 s each on 4 vCPUs (Intel Xeon).", "r²SCAN relaxation of the glass in our DFT code, 6 runs (125 atoms): 111 to 282 s each on 16 vCPUs (AMD EPYC, Intel Xeon).", "levels of the glass in our DFT code, once with HSE06 and twice with dielectric-dependent PBE0, 6 runs (125 atoms): 141 to 354 s each on 16 vCPUs (AMD EPYC, Intel Xeon).", "melt and quench of the insulator on the channel with PET-MAD, 10 runs (245 atoms): 577 to 1,323 s each on 16 vCPUs (AMD EPYC, Intel Xeon).", "r²SCAN relaxation of the stack in our DFT code, 10 runs (245 atoms): 90 to 177 s each on 16 vCPUs (AMD EPYC)."]}